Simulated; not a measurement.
{"formula": "Mg14ZnFeO16", "space_group": "P4/mmm", "property": "phonon spectrum", "method": {"name": "harmonic phonons by finite displacements in r²SCAN+U", "program": "The DFT code for the forces and phonopy 4.13 for the interpolation, with our own scripts for the force constants and sums", "known_error": "In our tests of r²SCAN on magnetic insulators, mostly with a U, the highest optical frequency at Γ, without any longitudinal shift, was typically 1% from the measured one and at worst 35% (17 crystals), and the entropy, which lacks the spins' part, up to 22% too low (4)."}, "notes": ["The force constants are from frozen waves at 6 distinct wavevectors, on a superlattice that is at least 8 Å across.", "The LO–TO splitting is from Born charges and ε∞ found by perturbation theory with PBEsol+U, on the crystal as relaxed in PBEsol+U, with a U of 3.5 eV on Fe, so the longitudinal modes and the highest frequency are less sure than the rest.", "The optical frequencies at Γ are without the shift of the longitudinal modes.", "On a superlattice under 10 Å across the displacements may be off by 5% or more, since it has few of the long waves on which they rest.", "The sums over the modes are given whether or not the crystal survives to each temperature, and leave out anharmonicity, thermal expansion and the spins' part.", "But for a few atoms, the crystal's cell is nearly 16 copies of a smaller one.", "The smaller cell's bands and phonon branches are folded into this one's zone, so a gap may be direct, or a state or mode lie at Γ, only by that folding.", "An instability between the calculated wavevectors could be missed, as could a weak one to a uniform strain.", "The Debye temperature is that of a Debye spectrum with the same mean frequency, and can lie far from the usual one, which rests on the sound waves.", "The dispersion's lines are in the reciprocal axes of the conventional cell, and run from Γ up to the wave that doubles the primitive cell. A point with * is interpolated, which is least sure for the lowest branches, and can make a real mode imaginary. At ζ = 0 the longitudinal modes have their shift for that direction. On a superlattice under 10 Å across, a low mode with * can be off by half or more, as one was in our test of HfVGe. Only the lowest and the highest modes are listed, and … stands for the rest.", "The remaining notes are on the crystal's structure and ground state.", "In our tests on oxides, the gap in r²SCAN with a U missed measured ones by 0.5 eV on average, and was about as often too wide as too narrow.", "r²SCAN+U can choose the wrong magnetic order, or give one to a crystal that really has none."], "caution": "The crystal's structure or ground state is in some doubt; see the notes after the results.", "values": {"has_imaginary_modes": false, "highest_frequency_cm-1": 689, "optical_frequencies_at_gamma_cm-1": [153, 165, 165, 192, 199, 204, 204, 211, 211, 216, 220, 257, 259, 273, 273, 276, 276, 287, 287, 287, 306, 306, 306, 308, 316, 321, 325, 325, 326, 331, 342, 353, 353, 360, 367, 367, 367, 369, 371, 371, 374, 374, 375, 377, 388, 388, 389, 395, 405, 408, 408, 409, 410, 412, 415, 418, 418, 419, 419, 419, 427, 427, 441, 441, 443, 445, 449, 449, 449, 450, 450, 450, 460, 464, 483, 490, 496, 497, 497, 499, 499, 505, 538, 538, 549, 576, 576, 576, 598, 598, 600, 625, 629], "highest_longitudinal_frequency_at_gamma_cm-1": 681, "frequencies_at_zone_boundary_cm-1": {"X": [106, 106, 114, 114, 150, 166, 179, 187, 192, 194, 203, 219, 229, 235, 246, 255, 259, 264, 268, 272, 279, 286, 286, 298, 302, 303, 312, 312, 313, 316, 336, 342, 344, 344, 348, 352, 353, 364, 372, 372, 374, 378, 385, 386, 386, 390, 391, 394, 395, 395, 397, 398, 403, 406, 407, 410, 412, 413, 417, 419, 419, 423, 426, 428, 429, 433, 436, 436, 439, 442, 447, 448, 458, 458, 462, 470, 482, 485, 486, 489, 512, 515, 519, 526, 530, 533, 533, 535, 554, 563, 602, 605, 623, 629, 672, 680], "M": [128, 128, 135, 140, 146, 148, 162, 162, 188, 188, 230, 233, 233, 237, 244, 252, 266, 266, 281, 281, 283, 288, 288, 288, 288, 289, 291, 297, 302, 306, 311, 311, 351, 351, 359, 359, 369, 373, 373, 375, 377, 379, 386, 387, 396, 396, 398, 398, 402, 402, 402, 404, 406, 407, 408, 409, 409, 409, 413, 413, 414, 414, 416, 416, 416, 423, 431, 444, 444, 448, 449, 451, 451, 459, 459, 463, 478, 487, 487, 496, 516, 518, 522, 522, 529, 529, 547, 547, 554, 558, 566, 567, 656, 656, 676, 689], "Z": [156, 156, 188, 198, 198, 204, 206, 206, 250, 250, 255, 261, 263, 263, 263, 269, 269, 269, 269, 277, 286, 286, 294, 294, 301, 308, 316, 318, 321, 323, 334, 334, 334, 337, 338, 343, 344, 344, 349, 354, 356, 356, 356, 363, 363, 366, 366, 366, 369, 369, 373, 379, 388, 401, 401, 402, 402, 409, 409, 412, 412, 413, 413, 423, 429, 438, 438, 438, 446, 450, 452, 452, 466, 466, 482, 482, 496, 496, 509, 520, 520, 546, 556, 557, 557, 565, 574, 574, 575, 575, 589, 590, 601, 605, 608, 629], "A": [158, 158, 188, 199, 201, 201, 225, 225, 235, 238, 240, 240, 249, 252, 254, 254, 270, 270, 270, 273, 283, 283, 289, 291, 291, 293, 312, 312, 317, 324, 325, 328, 353, 353, 356, 376, 376, 377, 378, 378, 380, 380, 380, 382, 382, 382, 384, 385, 387, 387, 388, 388, 389, 395, 395, 401, 401, 401, 405, 408, 408, 414, 414, 420, 420, 421, 423, 424, 425, 425, 435, 435, 442, 466, 466, 467, 468, 468, 485, 488, 521, 521, 543, 543, 544, 549, 553, 559, 604, 606, 614, 614, 620, 620, 626, 640], "R": [159, 159, 186, 195, 197, 201, 230, 234, 238, 247, 248, 252, 255, 263, 264, 265, 267, 268, 268, 277, 281, 285, 287, 287, 291, 294, 295, 301, 328, 328, 331, 332, 333, 344, 355, 356, 356, 358, 359, 359, 359, 363, 363, 371, 376, 377, 378, 380, 382, 385, 389, 395, 395, 395, 398, 399, 402, 403, 404, 405, 405, 409, 411, 415, 417, 424, 430, 439, 441, 458, 463, 464, 469, 471, 472, 476, 478, 482, 485, 492, 501, 523, 528, 533, 570, 575, 577, 579, 579, 588, 599, 604, 607, 613, 626, 632]}, "dispersion_cm-1": {"(ζ, 0, 0)": {"ζ = 0": [0, 0, 0, 153, 165, 166, 192, 199, 204, 205, 211, 211, 216, 220, 257, 259, 273, 273, "…", 598, 600, 625, 629, 681], "ζ = 1/4*": [57, 58, 85, 146, 149, 168, 184, 192, 194, 204, 212, 222, 222, 243, 244, 247, "…", 602, 613, 629, 652, 682], "ζ = 1/2": [106, 106, 114, 114, 150, 166, 179, 187, 192, 194, 203, 219, 229, 235, 246, 255, "…", 605, 623, 629, 672, 680]}, "(ζ, ζ, 0)": {"ζ = 0": [0, 0, 0, 153, 165, 166, 192, 199, 204, 205, 211, 211, 216, 220, 257, 259, 273, 273, "…", 598, 600, 625, 629, 681], "ζ = 1/4*": [69, 81, 123, 148, 148, 161, 176, 178, 188, 203, 209, 222, 227, 238, 260, "…", 582, 631, 646, 659, 685], "ζ = 1/2": [128, 128, 135, 140, 146, 148, 162, 162, 188, 188, 230, 233, 233, 237, 244, 252, 266, 266, 281, 281, 283, "…", 566, 567, 656, 656, 676, 689]}, "(0, 0, ζ)": {"ζ = 0": [0, 0, 0, 153, 165, 165, 196, 199, 204, 204, 211, 211, 216, 220, 257, 259, 273, 273, 276, 276, 287, 287, 287, "…", 598, 598, 600, 625, 629, 680], "ζ = 1/4*": [110, 110, 159, 170, 170, 172, 212, 213, 213, 224, 224, 224, 241, 259, 263, 264, 266, 267, 267, 275, 275, "…", 598, 598, 601, 620, 627, 665], "ζ = 1/2": [156, 156, 188, 198, 198, 204, 206, 206, 250, 250, 255, 261, 263, 263, 263, 269, 269, 269, 269, 277, 286, 286, "…", 590, 601, 605, 608, 629]}}, "density_of_states": {"bin_width_cm-1": 40, "percent_of_modes": [0, 0, 1, 3, 4, 5, 8, 10, 8, 16, 18, 9, 4, 6, 5, 3, 2, 0]}, "mean_frequency_cm-1": 384, "mean_frequency_by_element_cm-1": {"Mg": 346, "Zn": 186, "Fe": 227, "O": 439}, "debye_temperature_of_the_mean_frequency_K": 736, "widest_gap_cm-1": 0, "zero_point_energy_meV_per_atom": 71.3, "vibrational_free_energy_meV_per_atom": {"50 K": 71, "100 K": 71, "200 K": 66, "298 K": 55, "600 K": -16, "1000 K": -165}, "vibrational_entropy_J_per_K_mol_atoms": {"50 K": 0.2, "100 K": 1.7, "200 K": 8.0, "298 K": 14.6, "600 K": 29.4, "1000 K": 41.6}, "isochoric_heat_capacity_J_per_K_mol_atoms": {"50 K": 0.7, "100 K": 4.6, "200 K": 13.9, "298 K": 18.7, "600 K": 23.1, "1000 K": 24.3}, "isochoric_specific_heat_at_298_K_J_per_g_K": 0.834, "mean_on_site_force_constant_N_per_m": {"Mg": 187, "Zn": 156, "Fe": 194, "O": 192}, "rms_displacement_along_one_axis_at_298_K_Å": {"Mg": 0.064, "Zn": 0.067, "Fe": 0.061, "O": 0.064}, "rms_displacement_along_one_axis_at_0_K_Å": {"Mg": 0.047, "Zn": 0.039, "Fe": 0.039, "O": 0.051}, "rms_displacement_by_axis_at_298_K_Å": {"Mg": {"c": 0.064, "perpendicular to c": 0.064}, "Zn": {"c": 0.064, "perpendicular to c": 0.068}, "Fe": {"c": 0.064, "perpendicular to c": 0.06}, "O": {"c": 0.064, "perpendicular to c": 0.064}}}, "structure": {"cell": {"a": 8.453, "c": 4.204}, "sites": [["Mg", "2e", 0, 0.5, 0.5], ["Mg", "4k", 0.25, 0.25, 0.5], ["Mg", "4l", 0.2496, 0, 0], ["Mg", "4n", 0.2472, 0.5, 0], ["Zn", "1b", 0, 0, 0.5], ["Fe", "1d", 0.5, 0.5, 0.5], ["O", "1a", 0, 0, 0], ["O", "1c", 0.5, 0.5, 0], ["O", "2f", 0, 0.5, 0], ["O", "4j", 0.2502, 0.2502, 0], ["O", "4m", 0.2523, 0, 0.5], ["O", "4o", 0.244, 0.5, 0.5]], "relaxed_in": "r²SCAN+U (U = 2.5 eV on Fe)", "starting_structure": "a calculated one from the Materials Project"}, "ground_state": {"method": "r²SCAN+U", "program": "dft", "energy_above_hull_meV_per_atom": 10, "magnetic_order": "antiferromagnetic"}, "notes_on_the_results": {"notes": ["The zone's boundary is listed only where a wave doubles the cell. The softest mode there has 41% of its kinetic energy on Mg, 30% on Zn and 29% on O, and moves the atoms mostly along c. Zn moves furthest.", "The spectrum has no gap wider than 6 cm⁻¹.", "The forces are those of its calculated antiferromagnetic order at 0 K.", "The remaining notes are on the crystal's structure and ground state.", "The lowest calculated mixture of competing phases rests on the fitted energy of Fe, with which that metal's compounds are usually off by 0.1 eV for each of its atoms, and seldom by over 0.3. Alloys and other metal-rich compounds of Fe are left out in r²SCAN+U, and one of them might lower the mixture."]}, "run_times": {"this_property": ["r²SCAN+U single point, 79 runs (spin-polarised): from 33 s (64 atoms, 32 k-points) to 13 min (128 atoms, 16 k-points) on 16 vCPUs (Intel Xeon), summing to 6.9 h.", "PBEsol+U single point, 3 runs (64 atoms, spin-polarised): from 13 s (3×3×3 k-mesh) to 51 s (5×5×5 k-mesh) on 16 vCPUs (Intel Xeon), summing to 1.7 min.", "PBEsol+U search for the lowest filling of the orbitals (64 atoms, 4 k-points, spin-polarised, light settings): 63 s on 16 vCPUs (Intel Xeon).", "PBEsol+U relaxation (64 atoms, 3×3×3 k-mesh, spin-polarised, 5 steps): 30 s on 16 vCPUs (Intel Xeon).", "PBEsol+U single point with band energies, 2 runs (64 atoms, 5×5×5 k-mesh, spin-polarised): 54 s (bands at 24 k-points) and 1.7 min (bands at 52 k-points) on 16 vCPUs (Intel Xeon).", "PBEsol+U DFPT permittivity and Born charges with their ground state (64 atoms, 36 k-points, further k-points of its own for the field's response, spin-polarised): 9.7 min on 16 vCPUs (Intel Xeon).", "phonopy, phonon spectrum and thermal properties from given force constants (32 atoms): 7 s on 4 vCPUs (AMD EPYC).", "phonopy, phonon density of states from given force constants (32 atoms): 4 s on 4 vCPUs (AMD EPYC).", "phonopy, phonon dispersion from given force constants (32 atoms): 3 s on 4 vCPUs (AMD EPYC).", "Together these used 114 vCPU-hours."]}}